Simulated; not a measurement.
{"formula": "Na2Cu2PuTe4", "space_group": "C2/m", "property": "orbital make-up of the electronic states", "method": {"name": "r²SCAN+rVV10, with Löwdin's projections of the states", "program": "our DFT code", "known_error": "In our tests on 61 crystals, our DFT code and VASP agreed within 0.05 eV on a centre and 1 point on a share nine times in ten, but another choice of orbitals often changes a share by 10 to 60% of itself, and typically moves a centre by 0.1 eV, or by 0.3 for an early metal's d and 0.7 for a metal's p."}, "notes": ["Our DFT code projects the states on free atoms' orbitals, made orthogonal by Löwdin's method, and our own script averages over energy, so counts and shares are approximate.", "A shell's centre is the mean energy of the middle 80% of its filled states, over all its element's atoms, and its marks are the means around their 10% and 90% points. Its count includes its share of the bonds, so a formally empty shell has one too.", "Energies are from the Fermi level, and states are counted down to −12 eV, or −17 for Pu 6d, Te 5s and Te 5p. A shell may have gaps between its marks, so its centre is a mean and needn't be a level. Weight in a distant band can pull a mark far out, and the centre too.", "In reality the 5f states of Pu are much changed by spin–orbit coupling and by correlation, which are left out, so their figures are only a rough guide.", "Densities of states are of both spins, and are converged to about 5%, except beside narrow peaks and in dips. Those at the Fermi level are averaged over about 0.1 eV, so beside a steep edge they take in its tail.", "The rest of the states lies in shells that aren't named, such as most elements' outer s, or in no orbital, as between the atoms. Most metals' empty p shells aren't projected on, so their neighbours' counts and shares take in part of that weight.", "The d shell of Pu is wide enough to take in part of the neighbours' states, so its weight in the filled states and at the Fermi level can be too high.", "These states are calculated without spin–orbit coupling, which would split Te 5p.", "The remaining notes are on the crystal's structure and ground state.", "A partly filled 5f shell has several states in r²SCAN, and a calculation can end in one that is up to 0.1 eV per atom above the lowest, with another gap and another ranking of the magnetic orders. In our tests, r²SCAN's volumes for metals with moments on plutonium ran from 6% too small to 10% too large.", "The ground state's moments on plutonium are the spins alone, without the orbital moments that spin–orbit coupling brings. The real moments on plutonium, and their order, may be quite different, and in many such metals they vanish.", "DFT can miss strong correlation in the 5f bands of plutonium, so the real states at the Fermi level may be quite different.", "r²SCAN+rVV10 can give a metal moments that are too large, or that the real one lacks, and can choose the wrong order."], "values": {"filled_shells": {"Cu 3d": {"electrons_per_atom": 9.8, "centre_eV": -2.38, "lower_mark_eV": -3.5, "upper_mark_eV": -1.1}, "Pu 6d": {"electrons_per_atom": 2.5, "centre_eV": null, "lower_mark_eV": null, "upper_mark_eV": -1.1}, "Pu 5f": {"electrons_per_atom": 5.3, "centre_eV": -1.23, "lower_mark_eV": -2.1, "upper_mark_eV": -0.3}, "Te 5s": {"electrons_per_atom": 1.7, "centre_eV": -10.99, "lower_mark_eV": -11.6, "upper_mark_eV": -8.4}, "Te 5p": {"electrons_per_atom": 4.6, "centre_eV": -2.54, "lower_mark_eV": -4.4, "upper_mark_eV": -0.7}}, "states_at_the_fermi_level_per_eV_per_atom": 0.36, "mean_states_per_eV_per_atom_in_ranges_from_the_fermi_level": {"−1.5 to 0 eV": 0.95, "−0.3 to 0 eV": 0.34, "0 to 0.3 eV": 0.34, "0 to 1.5 eV": 0.23}, "shares_at_the_fermi_level_percent": {"Pu 5f": 64, "Te 5p": 24, "Cu 3d": 9, "Pu 6d": 2, "the rest": 2}, "states_at_the_fermi_level_per_eV_per_atom_of_its_element": {"Cu 3d": 0.14, "Pu 6d": 0.055, "Pu 5f": 2.03, "Te 5s": 0.002, "Te 5p": 0.19}}, "structure": {"cell": {"a": 15.51, "b": 4.183, "c": 8.055, "beta": 112.73}, "sites": [["Na", "4i", 0.1278, 0, 0.5555], ["Cu", "4i", 0.307, 0, -0.0026], ["Pu", "2a", 0, 0, 0], ["Te", "4i", 0.2137, 0, 0.2132], ["Te", "4i", 0.4792, 0, 0.2551]], "relaxed_in": "r²SCAN+rVV10", "starting_structure": "a calculated one from the Alexandria database"}, "ground_state": {"method": "r²SCAN+rVV10", "program": "our DFT code", "energy_above_hull_meV_per_atom": 17, "magnetic_order": "antiferromagnetic"}, "notes_on_the_results": {"notes": ["Part of Pu 6d lies far down, among the s bands, which pull its lower mark down to −11.0 eV, and can pull its centre too, which comes out at −3.88 eV, so neither is given as a value.", "Within 1.5 eV of the Fermi level the density of states, per eV and atom and averaged over about 0.1 eV, is highest (1.44) at the lower end of that range. Unaveraged, it is under 0.002, as in a gap or a very light band, from about +1.13 to +1.33 eV."]}, "run_times": {"this_property": ["Our DFT code, r²SCAN+rVV10 single point with density of states (18 atoms, 9×9×9 k-mesh, 16×16×16 k-mesh for the density of states, spin-polarised): 45 min on 16 vCPUs (Intel Xeon)."]}}